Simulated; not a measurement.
{"formula": "BaAu3As", "space_group": "I4mm", "property": "electric field gradients and quadrupole couplings", "method": {"name": "r²SCAN", "program": "dft", "known_error": "These runs use's own PAW data, which differ from the ground state's."}, "notes": ["The gradients are for atoms at rest. Vzz is the tensor's principal value of largest size. A coupling is the size of eQVzz/h, for the isotope's tabulated quadrupole moment Q (Stone, IAEA, INDC(NDS)-0833, 2021). A site's number counts its element's sites in the structure's order.", "Spin–orbit coupling is left out, which can move the gradients at and beside Au. In our tests it moved some heavy elements' by next to nothing, and Bi's in Bi₂Se₃ by over half."], "caution": "Some of these results are doubtful; see the notes after them.", "structure": {"cell": {"a": 4.72, "c": 10.591}, "sites": [["Ba", "2a", 0, 0, 0], ["Au", "2a", 0, 0, 0.3914], ["Au", "4b", 0, 0.5, 0.2437], ["As", "2a", 0, 0, 0.6352]], "relaxed_in": "r²SCAN", "starting_structure": "a calculated one from the Alexandria database"}, "values": {"sites": {"Ba": {"Vzz_1e21_V_per_m2": -1.99, "asymmetry": 0.0, "isotope": "137Ba", "quadrupole_coupling_size_MHz": 11.4, "highest_NQR_line_MHz": 5.68}, "Au1": {"Vzz_1e21_V_per_m2": -15.7, "asymmetry": 0.0, "Vzz_axis": "along c (towards a neighbouring As)", "isotope": "197Au", "quadrupole_coupling_size_MHz": 207, "highest_NQR_line_MHz": 104}, "Au2": {"Vzz_1e21_V_per_m2": -11.9, "asymmetry": 0.8, "Vzz_axis": "at right angles to c", "isotope": "197Au", "quadrupole_coupling_size_MHz": 157, "highest_NQR_line_MHz": 86.4}, "As": {"Vzz_1e21_V_per_m2": 7.38, "asymmetry": 0.0, "isotope": "75As", "quadrupole_coupling_size_MHz": 55.5, "highest_NQR_line_MHz": 27.8}}}, "ground_state": {"method": "r²SCAN", "program": "dft", "energy_above_hull_meV_per_atom": 62, "magnetic_order": "none"}, "notes_on_the_results": {"notes": ["By Löwdin's projections in the DFT code, Au1's d orbitals hold 9.70 electrons, and dxy + dx²−y² − (dxz + dyz)/2 − dz² is +0.03, with z along the axis of Vzz; Au2's d orbitals hold 9.70 electrons, and dxy + dx²−y² − (dxz + dyz)/2 − dz² is +0.06, with z along the axis of Vzz. These counts move charge from anions to cations, so they compare only between sites with like neighbours, and to about 0.03 electron. A positive imbalance makes Vzz more positive, but uneven p orbitals, which aren't counted, often outweigh it.", "The gradient at Au1 and Au2 is less sure than the known error says. Those of linear gold(I) were 11 to 38% too small, and those of square-planar gold(III) up to 1.9 mm/s off, most of all where the measured one is near zero.", "At Ba and As, a coarser mesh of k-points may change the gradient by up to a quarter, or by 0.04 × 10²¹ V/m² where it is small."]}, "run_times": {"this_property": ["r²SCAN single point with electric field gradients (5 atoms, 3,456 k-points): 2.2 min on 4 vCPUs (Intel Xeon).", "r²SCAN single point with electric field gradients on a coarser k-mesh as a check (5 atoms, 1,600 k-points): 34 s on 4 vCPUs (Intel Xeon).", "r²SCAN single point (5 atoms, 864 k-points): 32 s on 4 vCPUs (AMD EPYC).", "Together these used 13 vCPU-minutes."]}}